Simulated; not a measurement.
{"material": "amorphous Zr₈₉Ta₁₁ oxide", "nominal_atomic_percent": {"O": 67.27, "Ta": 3.6, "Zr": 29.13}, "how_its_cells_were_made": "The learned potential PET-MAD-S 1.6 cooled 6 melts of about 100 atoms (starting temperature 3400 to 3900 K) at 75 to 750 K/ps, with its pressure corrected to DFT's, to 45% of their starting temperature, and then to 300 K in a few ps. VASP, in r²SCAN+rVV10 without spin, then relaxed each glass's atoms and volume at 0 K. Springs kept the hot anions from pairing. So fast a quench leaves more disorder than a real glass has, and the composition may really crystallise or unmix.", "cell": "Number 2 of 6. One cell's values scatter about the glass's.", "atoms_in_the_cell": {"O": 68, "Ta": 4, "Zr": 29}, "structure": {"method": "A learned potential's quench, last relaxed in r²SCAN+rVV10 by our DFT code.", "cubic_cell_side_angstrom": 10.701, "positions_angstrom": {"O": [[9.58, 2.11, 5.94], [10.63, 1.32, 3.68], [0.59, 6.79, 7.26], [6.71, 3.93, 1.99], [9.12, 2.61, 10.2], [9.26, 3.33, 2.18], [3.94, 3.26, 8.65], [6.25, 9.65, 1.96], [8.42, 8.93, 0.53], [1.41, 6.66, 4.56], [4.24, 6.05, 10.19], [1.88, 3.44, 10.67], [2.83, 4.55, 6.42], [8.37, 7.05, 8.97], [10.06, 5.46, 3.54], [2.02, 0.97, 10.24], [4.87, 0.63, 9.27], [8.37, 9.48, 3.85], [0.39, 8.73, 1.27], [2.32, 5.67, 8.82], [3.96, 10.65, 0.74], [5.33, 1.81, 6.66], [2.37, 8.64, 7.34], [2.2, 5.77, 2.28], [2.52, 9.55, 4.88], [1.4, 3.56, 3.66], [7.25, 0.2, 5.77], [5.29, 9.57, 7.35], [6.56, 6.59, 1.56], [8.42, 5.3, 0.25], [10.32, 0.79, 8.53], [8.19, 4.06, 4.54], [3.68, 2.8, 4.57], [9.2, 7.09, 2.04], [9.71, 7.69, 5.57], [7.57, 2.39, 7.81], [5.85, 8.44, 4.11], [10.33, 4.32, 8.92], [4.9, 6.95, 7.21], [6.38, 2.22, 4.12], [3.3, 2.13, 2.05], [3.81, 7.14, 4.68], [5.57, 4.6, 6.29], [5.76, 1.58, 1.24], [0.26, 8.83, 3.73], [3.03, 8.56, 2.19], [8.18, 0.79, 2.37], [10.29, 0.48, 0.52], [7.28, 7.54, 6.35], [6.7, 3.4, 10.18], [5.75, 8.83, 9.86], [7.48, 6.4, 4.03], [4.72, 5.0, 3.69], [4.58, 0.06, 3.74], [10.47, 8.65, 9.36], [7.34, 0.54, 10.09], [1.23, 2.63, 7.83], [6.32, 5.59, 8.95], [2.82, 8.86, 9.77], [10.58, 4.54, 5.81], [0.77, 6.48, 0.05], [2.9, 0.58, 7.55], [4.29, 4.02, 0.91], [1.54, 0.14, 2.39], [8.13, 4.78, 7.02], [7.95, 9.69, 8.01], [10.47, 10.05, 6.26], [1.75, 1.52, 5.64]], "Ta": [[5.75, 10.37, 0.29], [3.88, 8.96, 3.78], [0.21, 1.18, 6.73], [3.68, 9.8, 8.23]], "Zr": [[10.11, 10.41, 2.55], [8.23, 4.21, 9.02], [8.97, 5.85, 5.53], [3.7, 2.08, 10.67], [0.94, 4.74, 7.46], [6.53, 0.65, 7.89], [2.75, 5.09, 4.24], [1.42, 7.57, 8.9], [7.79, 2.31, 1.0], [0.38, 2.31, 9.82], [3.43, 2.44, 6.69], [10.11, 3.27, 4.09], [2.13, 1.61, 3.61], [5.94, 5.14, 0.29], [6.96, 3.19, 6.01], [4.35, 5.23, 8.15], [9.18, 10.21, 9.82], [0.58, 7.12, 2.68], [8.49, 9.25, 5.99], [8.31, 5.16, 2.44], [2.54, 5.27, 0.34], [4.96, 3.06, 2.87], [6.6, 7.68, 8.31], [1.03, 8.31, 5.65], [6.66, 0.25, 3.78], [2.0, 9.9, 0.75], [9.44, 7.18, 10.65], [7.37, 8.08, 2.57], [5.62, 6.54, 5.21]]}}, "density": {"method": "The volume that VASP's r²SCAN+rVV10 gave after the learned potential's quench.", "known_error": "It was 4% from the measured density (root mean square) in 45 oxide glasses and dense films.", "g_per_cm3": 6.04}, "thermal_conductivity": {"method": "Calculated by the harmonic theory of Allen and Feldman, in r²SCAN+rVV10 without spin, by our plane-wave PAW DFT code. That relaxed the cell's atoms again at its volume, to 0.003 eV/Å, and found its force constants by perturbation theory, at 500 eV and Γ. They were interpolated to 4×4×4 wavevectors, with the long-ranged forces of the Born charges. A mode's diffusivity sums its couplings to the others by the heat flux, and we gave that sum's delta function a Gaussian's standard deviation of 1.1 meV, which is four spacings of the lower half of the modes. The modes have Bose–Einstein statistics, and the structure is frozen at every temperature. Anharmonicity, the long free paths of sound waves, any electrons' heat and a film's interfaces are left out.", "known_error": "It usually reads low, and it failed its check on films. For about 55 bulk oxide glasses at room temperature, it gave a median 0.8 of the measured value, and 0.65 to 1.1 for eight in ten. About a quarter of those were measured as diffusivities, which we multiplied by our own heat capacities. For 19 oxide and nitride films the median was 0.8 too, but that range was 0.5 to 1.6, and it predicted the changes between one laboratory's films no better than assuming none. In–Zn and In–Ga–Zn oxides read 0.45 to 0.75, and no oxide of Hf or Zr could be checked. Other temperatures are nearly unchecked, and the cold values can be much lower still, as Si₃N₄'s was at 100 K.", "at_300_k_w_per_m_k": 1.05, "along_x_y_and_z_at_300_k_w_per_m_k": [1.06, 1.04, 1.04], "by_temperature_w_per_m_k": {"100 K": 0.489, "150 K": 0.705, "200 K": 0.861, "250 K": 0.97, "300 K": 1.05, "400 K": 1.14, "500 K": 1.19, "600 K": 1.22}}, "dielectric_response": {"method": "Perturbation theory in r²SCAN+rVV10 by our DFT code, on a shifted 2×2×2 mesh, with the ions' part from the harmonic modes at Γ. One soft mode can dominate that part in a cell.", "known_error": "These weren't themselves checked against measurements. In 356 oxide cells both constants were a median 2% above those of a method in VASP, whose static constant erred by about 25% against measured oxides. That one was 1.6 to 1.8 times too high for five of nine films with much La or Zr, and only 0.4 to 0.6 of the four highest measured constants, those of Nb₂O₅, SrTa₂O₆, LaLuO₃ and a bismuth borate.", "electronic_dielectric_constant": 4.83, "static_dielectric_constant": 26.4, "mean_born_charges_e": {"O": -2.58, "Ta": 5.63, "Zr": 5.27}}, "notes_on_the_results": {"remarks": ["1 of the 6 melts showed Bragg peaks at first, and ended amorphous only when cooled again, faster."]}, "run_times": ["r²SCAN+rVV10 relaxation, perturbation theory with a field and Allen–Feldman sums in our DFT code (101 atoms): 597 s on 16 vCPUs (AMD EPYC)."]}